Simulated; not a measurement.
{"formula": "ScAu", "space_group": "Pm-3m", "property": "relaxed structure and ground state", "method": {"name": "r²SCAN+D3", "program": "dft", "in_general": "The crystal is relaxed with density functional theory in a plane-wave PAW code, using r²SCAN+D3, with spin. That is r²SCAN, a meta-GGA functional, with the D3(BJ) correction for dispersion forces. DFT starts from a learned potential's guess (PET-MAD or PET-OMat) where that lies near the starting structure, and from the starting structure too where the guess goes far. A few collinear magnetic orders are tried wherever a moment survives, and the relaxation keeps the starting symmetry unless such an order lowers it. All this is at 0 K, for perfectly ordered crystals, without zero-point energy, spin–orbit coupling or a Hubbard U. D3 adds an attraction between pairs of atoms, whose strength goes by their elements and their numbers of neighbours. It is used with Becke–Johnson damping and without its three-body term. D4 has one, but its pair terms differ too, since they depend on charges and have other fitted numbers. In the binding between layers, chains or molecules, that difference outweighed the triples in about half of 38 crystals that we compared. For some elements the pairs' strength can change abruptly with the number of neighbours, which put steps of up to 75 meV per atom in the energies of their measured crystals as we scaled the cells. Such steps turned up with Cr, Mn, Fe, Co, Ni, Ge, Mo, Tc, Ru, Pd, In, Sn, W, Re, Tl and Pb, though seldom with some of them."}, "values": {"volume_Å3_per_atom": 19.02, "density_g_per_cm3": 10.56, "formation_energy_eV_per_atom": -0.867, "band_gap_eV": 0.0, "magnetic_order": "none"}, "structure": {"cell": {"a": 3.363}, "sites": [["Sc", "1a", 0, 0, 0], ["Au", "1b", 0.5, 0.5, 0.5]], "relaxed_in": "r²SCAN+D3", "starting_structure": "a measured one from the Crystallography Open Database", "before_relaxation": {"space_group": "Pm-3m", "cell": {"a": 3.37}, "sites": [["Sc", "1a", 0, 0, 0], ["Au", "1b", 0.5, 0.5, 0.5]]}}, "measured": ["Measured at an unlisted temperature: a = 3.370 Å (Transactions of the Metallurgical Society of AIME 224, 1082, 1962; COD 1510291). The relaxed volume is 0.6% smaller."], "notes_on_the_results": {"notes": ["Relaxed ScAu: space group Pm-3m, 2 atoms in the primitive cell, 19.02 Å³ per atom, 10.56 g/cm³", "Neighbours: Sc has 8 Au at 2.91 Å and 6 Sc at 3.36 Å. Au has 8 Sc at 2.91 Å and 6 Au at 3.36 Å.", "Formation energy: −0.867 eV per atom, from hcp Sc (space group P6_3/mmc, ferromagnetic in r²SCAN+D3, unlike the real metal; the moments lower it by about 40 meV per atom) and fcc Au (space group Fm-3m).", "Magnetism: no moments. No lower state came from starting with parallel or opposed spins.", "Band gap (r²SCAN+D3): none, so it is a metal. The density of states at the Fermi level, averaged over about 0.1 eV, is 0.59 per eV per atom."]}, "run_times": {"this_calculation": ["r²SCAN+D3 single point, 9 runs: from 1 s (2 atoms, 1,458 k-points, light settings) to 17 s (4 atoms, 1,024 k-points, spin-polarised, light settings) on 4 vCPUs (AMD EPYC), summing to 43 s.", "r²SCAN+D3 relaxation, 2 runs (2 atoms): 7 s (2,916 k-points, 5 steps) and 9 s (5,488 k-points, 4 steps) on 4 vCPUs (AMD EPYC).", "r²SCAN+D3 single point with band energies (2 atoms, 1,024 k-points, bands at 190 k-points): 2 s on 4 vCPUs (AMD EPYC).", "s-dftd3, D3 dispersion energies at several volumes (2 atoms): 1 s on 4 vCPUs (AMD EPYC).", "Together these used 4.1 vCPU-minutes."]}}